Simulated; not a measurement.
{"formula": "Na2PbAt4", "space_group": "Cmmm", "property": "effective masses", "method": {"name": "r²SCAN+rVV10 without spin–orbit coupling or phonons, as the bare bands' conductivity masses, averaged over each edge's carriers at 300 K", "program": "The DFT code and BoltzTraP2 26.3.1", "known_error": "Without spin–orbit coupling, masses in compounds of Tl, Pb, Bi, Po or At can be far off, and in our tests on two lead chalcogenides were about four times the measured ones or more."}, "notes": ["A carrier's mass is the harmonic mean over directions.", "The distance to the next band is the least at one k-point, among the states within 0.1 eV of the edge.", "Spin–orbit coupling on its heavy atoms can change the masses markedly.", "Coordinates of k are in the reciprocal axes of the conventional cell.", "The remaining notes are on the crystal's structure and ground state.", "Nearly all the compounds of At from which the hull is built are copies of like elements' compounds, so a missing competing phase is likelier than usual.", "Spin–orbit coupling, left out unless a result names it, is strong in At. In our r²SCAN tests it raised four astatides' formation energies by 0.2 eV per At atom, lowered KAtF₄'s by as much, and narrowed the astatides' gaps by up to 0.9 eV.", "The gap in r²SCAN+rVV10 is typically 20 to 30% too narrow, by our tests.", "With spin–orbit coupling a gap in r²SCAN+rVV10 is usually too narrow, so it needn't be nearer the real one than the gap without."], "caution": "Some of these results are doubtful; see the notes after them.", "values": {"electron_mass_mₑ": 0.35, "electron_masses_by_direction_mₑ": {"along c": 0.22, "along b": 0.47, "along a": 0.53}, "electron_density_of_states_mass_mₑ": 0.63, "effective_density_of_conduction_states_at_300_K_per_cm3": 1.3e+19, "conduction_bottom_at": "zone-boundary point k = (0.5, 0.5, 0)", "distance_to_the_next_conduction_band_eV": 0.9, "hole_mass_mₑ": 1.1, "hole_masses_by_direction_mₑ": {"along b": 1.0, "along c": 1.1, "along a": 1.1}, "hole_density_of_states_mass_mₑ": 2.3, "effective_density_of_valence_states_at_300_K_per_cm3": 8.8e+19, "valence_top_at": "zone-boundary point k = (0, 0, 0.5)", "distance_to_the_next_valence_band_eV": 0.37}, "structure": {"cell": {"a": 9.218, "b": 13.107, "c": 4.636}, "sites": [["Na", "4e", 0.25, 0.25, 0], ["Pb", "2c", 0.5, 0, 0.5], ["At", "4g", 0.2416, 0, 0], ["At", "4j", 0, 0.2467, 0.5]], "relaxed_in": "r²SCAN+rVV10", "starting_structure": "a guess, made by putting other elements into another crystal's structure, with its cell estimated from like compounds, by learned potentials and a fit to DFT's volumes"}, "ground_state": {"method": "r²SCAN+rVV10", "program": "dft", "energy_above_hull_meV_per_atom": 4, "magnetic_order": "none"}, "notes_on_the_results": {"notes": ["With spin–orbit coupling the conduction bottom is at Γ, so the electrons' masses may differ from these."]}, "run_times": {"this_property": ["r²SCAN+rVV10 single point with band energies (7 atoms, 32 k-points, bands at 45 k-points): 42 s on 4 vCPUs (Intel Xeon).", "r²SCAN+rVV10 single point with band energies, 5 runs (7 atoms, 32 k-points): from 13 s (bands at 274 k-points) to 34 s (bands at 320 k-points) on 16 vCPUs, summing to 2.2 min.", "BoltzTraP2, band interpolation and Boltzmann transport (7 atoms, 4 bands, 700 irreducible k-points): 23 s on 4 vCPUs (Intel Xeon).", "Together these used 40 vCPU-minutes."]}}